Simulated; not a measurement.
{"formula": "MgTa2Ir3Sb3", "space_group": "Cc", "property": "orbital make-up of the electronic states", "method": {"name": "r²SCAN, with Löwdin's projections of the states", "program": "our DFT code", "known_error": "In our tests on 61 crystals, our DFT code and VASP agreed within 0.05 eV on a centre and 1 point on a share nine times in ten, but another choice of orbitals often changes a share by 10 to 60% of itself, and typically moves a centre by 0.1 eV, or by 0.3 for an early metal's d and 0.7 for a metal's p."}, "notes": ["Our DFT code projects the states on free atoms' orbitals, made orthogonal by Löwdin's method, and our own script averages over energy, so counts and shares are approximate.", "A shell's centre is the mean energy of the middle 80% of its filled states, over all its element's atoms, and its marks are the means around their 10% and 90% points. Its count includes its share of the bonds, so a formally empty shell has one too.", "Energies are from the valence-band top, and states are counted down to −12 eV, or −17 for Ta 5d, Sb 5s and Sb 5p. A shell may have gaps between its marks, so its centre is a mean and needn't be a level. Weight in a distant band can pull a mark far out, and the centre too.", "The shares of the highest filled and the lowest empty state are means over any states that are degenerate with them. Those within 0.3 eV can differ, since a flatter band nearby can outweigh that state.", "The rest of the states lies in shells that aren't named, such as most elements' outer s, or in no orbital, as between the atoms. Most metals' empty p shells aren't projected on, so their neighbours' counts and shares take in part of that weight.", "These states are calculated without spin–orbit coupling, which would split Ir 5d, Sb 5p and Ta 5d."], "caution": "The crystal's structure or ground state is in some doubt; see the notes after the results.", "values": {"filled_shells": {"Ta 5d": {"electrons_per_atom": 3.9, "centre_eV": -2.68, "lower_mark_eV": -6.0, "upper_mark_eV": -0.5}, "Ir 5d": {"electrons_per_atom": 8.2, "centre_eV": -3.24, "lower_mark_eV": -5.2, "upper_mark_eV": -1.3}, "Sb 5s": {"electrons_per_atom": 1.6, "centre_eV": -10.28, "lower_mark_eV": -11.3, "upper_mark_eV": -5.3}, "Sb 5p": {"electrons_per_atom": 3.6, "centre_eV": -3.92, "lower_mark_eV": -6.3, "upper_mark_eV": -0.9}}, "shares_within_0.3_eV_of_the_valence_band_top_percent": {"Ta 5d": 35, "Ir 5d": 29, "Sb 5p": 23, "Sb 5s": 1, "the rest": 12}, "shares_within_0.3_eV_of_the_conduction_band_bottom_percent": {"Ta 5d": 74, "Ir 5d": 8, "Sb 5s": 7, "Sb 5p": 4, "the rest": 8}, "shares_of_the_highest_filled_state_percent": {"Ta 5d": 33, "Ir 5d": 32, "Sb 5p": 21, "Sb 5s": 1, "the rest": 13}, "shares_of_the_lowest_empty_state_percent": {"Ta 5d": 86, "Sb 5s": 5, "Ir 5d": 2, "Sb 5p": 2, "the rest": 4}}, "structure": {"cell": {"a": 7.608, "b": 13.17, "c": 7.614, "beta": 109.51}, "sites": [["Mg", "4a", 0, 0.0856, 0], ["Ta", "4a", 0.0027, 0.2517, 0.5052], ["Ta", "4a", 0.0048, 0.4168, 0.0051], ["Ir", "4a", 0.3644, 0.4065, 0.1145], ["Ir", "4a", 0.3721, 0.2402, 0.6373], ["Ir", "4a", 0.3969, 0.0833, 0.1368], ["Sb", "4a", 0.2417, 0.0774, 0.7565], ["Sb", "4a", 0.2508, 0.2468, 0.2578], ["Sb", "4a", 0.2662, 0.4198, 0.7488]], "relaxed_in": "r²SCAN", "starting_structure": "a calculated one from the Open Quantum Materials Database"}, "ground_state": {"method": "r²SCAN", "program": "our DFT code", "energy_above_hull_meV_per_atom": 0, "magnetic_order": "none"}, "notes_on_the_results": {"notes": ["The remaining notes are on the crystal's structure and ground state.", "Without spin–orbit coupling, a narrow gap in r²SCAN of a compound of Sb, Te, Hg or Tl can be too wide as well as too narrow."]}, "run_times": {"this_property": ["Our DFT code, r²SCAN single point with density of states (18 atoms, 4×4×4 k-mesh, 648-point k-mesh for the density of states): 2.2 min on 16 vCPUs (AMD EPYC)."]}}